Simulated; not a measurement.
{"formula": "C2H3ClCuN", "space_group": "Pnma", "property": "electronic permittivity and Born charges", "method": {"name": "HSE06 perturbation theory, with the ions held, on the structure from r²SCAN+rVV10", "program": "dft", "known_error": "In our tests of HSE06 on 19 crystals without moments, the electronic permittivity was typically 2% from the measured one, and at worst 35% too low, but no tested crystal was molecular or hydrogen-bonded."}, "notes": ["The indices and the reflectance, at normal incidence, hold well below the gap and above the vibrations, and the polarisability is by Clausius and Mossotti's relation. A single permittivity is a mean over directions, and the single index and the reflectance follow from the mean electronic permittivity. The principal indices are listed lowest first, and the birefringence is their spread.", "Tensors have x along a and y in the plane of a and b, and a Born tensor is that of the atom at its site's listed position, with a row for each direction of the field. An element's sites are numbered in the structure's order.", "The remaining notes are on the crystal's structure and ground state.", "r²SCAN binds monovalent Cu in halides too weakly against divalent Cu and the metal, by 0.3 to 0.5 eV for each Cu atom in our tests against measurement. So it makes the real CuCl, CuBr and CuI unstable, and halides with less Cu too stable.", "r²SCAN+rVV10 puts Cu's and Ag's filled d levels too high, so such a compound's gap is typically 0.6 to 1.1 eV too narrow, and can close."], "caution": "Some of these results are doubtful; see the notes after them.", "values": {"electronic_permittivity": 2.96, "refractive_index": 1.72, "principal_refractive_indices": [1.621, 1.657, 1.868], "birefringence": 0.247, "reflectance_below_the_gap": 0.07, "electronic_polarisability_Å3_per_formula_unit": 9.08, "electronic_permittivity_tensor": [[3.49, 0, 0], [0, 2.75, 0], [0, 0, 2.63]], "born_charges_e": [{"site": "Cu", "mean": 0.78, "tensor": [[0.32, 0, -0.05], [0, 1.2, 0], [-0.03, 0, 0.82]]}, {"site": "C1", "mean": -0.16, "tensor": [[-0.32, 0, 0.06], [0, -0.04, 0], [-0.03, 0, -0.12]]}, {"site": "C2", "mean": 0.26, "tensor": [[0.32, 0, 0.06], [0, 0.18, 0], [0.05, 0, 0.29]]}, {"site": "N", "mean": -0.24, "tensor": [[0.23, 0, 0.19], [0, -0.5, 0], [0.18, 0, -0.45]]}, {"site": "H1", "mean": 0.14, "tensor": [[0.13, 0, 0.05], [0, 0.24, 0], [0.06, 0, 0.05]]}, {"site": "H2", "mean": 0.14, "tensor": [[0.09, 0, 0.03], [-0.02, 0.1, -0.05], [0.1, -0.06, 0.22]]}, {"site": "Cl", "mean": -1.05, "tensor": [[-0.86, 0, 0], [0, -1.28, 0], [-0.09, 0, -1.03]]}]}, "structure": {"cell": {"a": 8.479, "b": 3.805, "c": 11.948}, "sites": [["Cu", "4c", 0.1189, 0.25, 0.0618], ["C", "4c", 0.1307, 0.25, 0.3564], ["C", "4c", 0.4653, 0.25, 0.1171], ["N", "4c", 0.3329, 0.25, 0.094], ["H", "4c", 0.2009, 0.25, 0.4331], ["H", "8d", 0.1606, 0.0195, 0.3067], ["Cl", "4c", 0.0231, 0.25, 0.874]], "relaxed_in": "r²SCAN+rVV10", "starting_structure": "a measured one from the Crystallography Open Database"}, "ground_state": {"method": "r²SCAN+rVV10", "program": "dft", "energy_above_hull_meV_per_atom": 254, "magnetic_order": "none"}, "notes_on_the_results": {"notes": ["The structure's stability wasn't tested in HSE06. In r²SCAN+rVV10 a vibration at Γ is imaginary, at 160i cm⁻¹.", "The remaining notes are on the crystal's structure and ground state.", "Its volume ends 8% smaller than in the measured structure from which it began. The calculation leaves out thermal and zero-point expansion."]}, "run_times": {"this_property": ["HSE06 single point (32 atoms, 6 k-points): 14 s on 16 vCPUs (Intel Xeon).", "HSE06 DFPT permittivity and Born charges with their ground state (32 atoms, 6 k-points, further k-points of its own for the field's response): 2.4 min on 16 vCPUs (Intel Xeon).", "Together these used 43 vCPU-minutes."]}}